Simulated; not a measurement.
{"formula": "Ca5P3H", "space_group": "P6_3/mcm", "property": "dielectric response", "method": {"name": "r²SCAN perturbation theory, at 0 K", "program": "dft", "known_error": "In our tests against measurements, in r²SCAN, electronic permittivities of main-group and closed-shell compounds were typically 4% too high (65 crystals), and static ones from 20 to 40 were 16% off (20, mostly measured at room temperature)."}, "notes": ["In our tests on crystals that have gaps under 1.5 eV and no Pb or Bi, the electronic permittivity was up to 40% off.", "The indices and the reflectance, at normal incidence, hold well below the gap and above the vibrations, and the polarisability is by Clausius and Mossotti's relation. A single permittivity is a mean over directions, and the single index and the reflectance follow from the mean electronic permittivity. The principal indices are listed lowest first, and the birefringence is their spread.", "Tensors have x along a and y in the plane of a and b, and a Born tensor is that of the atom at its site's listed position, with a row for each direction of the field. An element's sites are numbered in the structure's order.", "The listed frequencies are harmonic, at Γ and transverse, with each degenerate set given once. Stability away from Γ wasn't calculated."], "caution": "Some of these results are doubtful; see the notes after them.", "structure": {"cell": {"a": 8.245, "c": 6.555}, "sites": [["Ca", "4d", "1/3", "2/3", 0], ["Ca", "6g", 0.2492, 0, 0.25], ["P", "6g", 0.6094, 0, 0.25], ["H", "2b", 0, 0, 0]], "relaxed_in": "r²SCAN", "starting_structure": "a calculated one from the Materials Project"}, "values": {"static_permittivity": 32.2, "electronic_permittivity": 7.81, "ionic_permittivity": 24.4, "refractive_index": 2.79, "principal_refractive_indices": [2.751, 2.751, 2.878], "birefringence": 0.127, "reflectance_below_the_gap": 0.224, "electronic_polarisability_Å3_per_formula_unit": 32.0, "static_permittivity_tensor": [[16.2, 0, 0], [0, 16.2, 0], [0, 0, 64.0]], "electronic_permittivity_tensor": [[7.57, 0, 0], [0, 7.57, 0], [0, 0, 8.28]], "born_charges_e": [{"site": "Ca1", "mean": 2.2, "tensor": [[2.29, 0, 0], [0, 2.29, 0], [0, 0, 2.03]]}, {"site": "Ca2", "mean": 2.14, "tensor": [[1.94, 0, 0], [0, 2.52, 0], [0, 0, 1.95]]}, {"site": "P", "mean": -3.19, "tensor": [[-3.03, 0, 0], [0, -3.65, 0], [0, 0, -2.87]]}, {"site": "H", "mean": -1.25, "tensor": [[-1.23, 0, 0], [0, -1.23, 0], [0, 0, -1.3]]}], "infrared_active_frequencies_cm-1": [57, 179, 184, 209, 252, 287, 417, 701], "permittivity_that_each_adds": [15.9, 0.22, 1.88, 2.72, 0.38, 1.98, 0.78, 0.48], "other_optical_frequencies_cm-1": [11, 85, 122, 148, 148, 151, 152, 154, 155, 168, 171, 206, 217, 229, 232, 241, 243, 247, 248, 270, 283, 289, 292, 308, 678, 704], "highest_polar_longitudinal_frequency_cm-1": 738}, "ground_state": {"method": "r²SCAN", "program": "dft", "energy_above_hull_meV_per_atom": 0, "magnetic_order": "none"}, "notes_on_the_results": {"notes": ["The least direct gap is only 1.13 eV in r²SCAN, whose gaps are usually too narrow, so the electronic permittivity and the figures that grow with it may be too large. In our tests r²SCAN's ε∞ was 7% above measurement in GaAs, but 29% in Cu₂O, whose band edge has d states.", "Of the 24.4 that the ions add to the mean permittivity, 15.9 comes from the vibration at 57 cm⁻¹ (kinetic energy 66% Ca and 34% P), 2.72 from that at 209 cm⁻¹ (75% Ca and 24% P) and 1.98 from that at 287 cm⁻¹ (51% Ca and 49% P). The polar vibrations' mean frequency, weighted by what each adds and taken over inverse squares, is 70 cm⁻¹.", "The lowest optical vibration's kinetic energy is 95% Ca, and the highest one's 98% H.", "The lowest frequency is too near zero to tell whether the crystal would distort, since for such a vibration a real one under 20 cm⁻¹ can't be told from an imaginary one.", "The structure's symmetry forbids piezoelectricity.", "The remaining notes are on the crystal's structure and ground state.", "At its size, the gap in r²SCAN is typically 20 to 40% too narrow, by our tests, and can be under half the real one."]}, "run_times": {"this_property": ["r²SCAN DFPT Γ-point phonons, permittivity and Born charges with their ground state (18 atoms, 80 k-points, further k-points of its own for the field's response): 82 s on 16 vCPUs (AMD EPYC).", "r²SCAN DFPT Γ-point phonons with their ground state (18 atoms, 288 k-points): 93 s on 16 vCPUs (AMD EPYC).", "Together these used 47 vCPU-minutes."]}}